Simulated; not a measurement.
{"material": "amorphous B₅₆Si₄₄ oxynitride with 6% N", "nominal_atomic_percent": {"B": 20.97, "N": 3.75, "O": 58.79, "Si": 16.48}, "how_its_cells_were_made": "The learned potential PET-MAD-S 1.6 cooled 6 melts of about 102 atoms (starting temperature 4000 to 4500 K) at 110 to 120 K/ps, with its pressure corrected to DFT's, to 45% of their starting temperature, and then to 300 K in a few ps. VASP, in r²SCAN+rVV10 without spin, then relaxed each glass's atoms and volume at 0 K. Springs kept the hot anions from pairing. So fast a quench leaves more disorder than a real glass has, and the composition may really crystallise or unmix.", "caution": "Some of these results are doubtful; see the notes after them.", "cell": "Number 3 of 6. One cell's values scatter about the glass's.", "atoms_in_the_cell": {"B": 20, "N": 4, "O": 58, "Si": 17}, "structure": {"method": "A learned potential's quench, last relaxed in r²SCAN+rVV10 by our DFT code.", "cubic_cell_side_angstrom": 10.963, "positions_angstrom": {"B": [[0.55, 6.41, 7.45], [5.35, 5.0, 2.3], [6.25, 10.08, 3.37], [6.39, 1.46, 4.06], [8.71, 2.82, 1.11], [0.68, 0.54, 6.17], [10.0, 0.61, 1.9], [4.5, 7.68, 9.19], [3.23, 3.59, 2.25], [3.99, 10.43, 2.76], [6.9, 2.33, 10.41], [4.48, 3.25, 10.16], [7.59, 8.98, 0.4], [1.2, 7.56, 0.39], [4.6, 10.65, 0.4], [3.1, 1.63, 3.41], [9.28, 0.31, 6.37], [9.46, 7.7, 7.11], [3.63, 7.21, 4.66], [2.54, 1.89, 7.31]], "N": [[5.37, 10.9, 10.39], [1.82, 0.98, 6.51], [5.68, 2.87, 10.0], [7.66, 1.3, 9.65]], "O": [[9.17, 6.51, 1.69], [8.87, 6.75, 6.33], [4.8, 6.74, 5.21], [2.25, 4.53, 2.31], [4.34, 7.57, 7.68], [2.19, 9.15, 7.84], [5.38, 6.87, 9.77], [3.25, 0.27, 3.55], [1.79, 10.47, 10.16], [3.19, 6.73, 3.48], [9.78, 8.37, 3.39], [6.4, 8.56, 6.2], [7.43, 2.75, 0.64], [5.55, 1.27, 5.14], [0.76, 4.38, 9.77], [7.61, 9.48, 10.11], [2.93, 8.14, 5.42], [1.29, 7.89, 10.03], [6.5, 0.45, 3.14], [9.78, 2.99, 9.26], [9.27, 4.05, 1.2], [3.85, 2.27, 7.03], [2.89, 2.24, 2.21], [9.72, 5.69, 10.12], [9.49, 0.0, 3.03], [10.34, 0.48, 9.66], [1.28, 1.98, 10.83], [3.77, 10.44, 1.39], [9.45, 1.75, 1.44], [1.93, 6.54, 7.27], [3.25, 3.66, 10.35], [10.5, 0.05, 5.75], [4.56, 3.88, 2.33], [8.74, 8.78, 7.53], [0.16, 8.06, 1.1], [3.27, 2.44, 4.49], [4.97, 9.6, 3.27], [6.35, 5.1, 3.23], [8.52, 9.43, 1.28], [3.72, 8.59, 9.79], [7.32, 9.27, 3.58], [5.12, 5.96, 1.34], [6.58, 10.36, 7.99], [10.79, 7.59, 7.43], [5.28, 3.84, 5.38], [7.33, 5.63, 0.07], [6.5, 6.06, 7.17], [1.96, 2.45, 8.39], [7.05, 2.63, 3.84], [0.58, 6.4, 3.07], [7.8, 4.6, 5.43], [6.64, 8.08, 0.8], [8.17, 10.62, 5.88], [0.11, 0.07, 1.23], [9.22, 1.15, 7.42], [2.18, 6.82, 1.0], [8.63, 4.72, 8.05], [0.02, 5.21, 7.63]], "Si": [[2.18, 9.1, 9.47], [8.77, 9.53, 2.89], [2.06, 6.12, 2.48], [9.24, 1.51, 9.02], [6.12, 6.64, 0.27], [5.62, 7.2, 6.52], [10.39, 7.3, 2.35], [10.16, 4.58, 8.96], [4.48, 2.44, 5.57], [1.75, 3.16, 9.81], [7.46, 9.57, 6.91], [0.61, 0.53, 10.71], [8.88, 5.45, 0.5], [8.01, 5.45, 6.8], [6.8, 10.79, 9.55], [6.62, 4.07, 4.48], [2.72, 7.9, 7.0]]}}, "density": {"method": "The volume that VASP's r²SCAN+rVV10 gave after the learned potential's quench.", "known_error": "It was 4% from the measured density (root mean square) in 45 oxide glasses and dense films.", "g_per_cm3": 2.11}, "thermal_conductivity": {"method": "Calculated by the harmonic theory of Allen and Feldman, in r²SCAN+rVV10 without spin, by our plane-wave PAW DFT code. That relaxed the cell's atoms again at its volume, to 0.003 eV/Å, and found its force constants by perturbation theory, at 500 eV and Γ. They were interpolated to 4×4×4 wavevectors, with the long-ranged forces of the Born charges. A mode's diffusivity sums its couplings to the others by the heat flux, and we gave that sum's delta function a Gaussian's standard deviation of 1.8 meV, which is four spacings of the lower half of the modes. The modes have Bose–Einstein statistics, and the structure is frozen at every temperature. Anharmonicity, the long free paths of sound waves, any electrons' heat and a film's interfaces are left out.", "known_error": "It usually reads low, and it failed its check on films. For about 55 bulk oxide glasses at room temperature, it gave a median 0.8 of the measured value, and 0.65 to 1.1 for eight in ten. About a quarter of those were measured as diffusivities, which we multiplied by our own heat capacities. For 19 oxide and nitride films the median was 0.8 too, but that range was 0.5 to 1.6, and it predicted the changes between one laboratory's films no better than assuming none. In–Zn and In–Ga–Zn oxides read 0.45 to 0.75, and no oxide of Hf or Zr could be checked. Other temperatures are nearly unchecked, and the cold values can be much lower still, as Si₃N₄'s was at 100 K.", "at_300_k_w_per_m_k": 0.676, "along_x_y_and_z_at_300_k_w_per_m_k": [0.825, 0.67, 0.534], "by_temperature_w_per_m_k": {"100 K": 0.333, "150 K": 0.455, "200 K": 0.548, "250 K": 0.62, "300 K": 0.676, "400 K": 0.758, "500 K": 0.814, "600 K": 0.852}}, "dielectric_response": {"method": "Perturbation theory in r²SCAN+rVV10 by our DFT code, on a shifted 2×2×2 mesh, with the ions' part from the harmonic modes at Γ. One soft mode can dominate that part in a cell.", "known_error": "These weren't themselves checked against measurements. In 356 oxide cells both constants were a median 2% above those of a method in VASP, whose static constant erred by about 25% against measured oxides. That one was 1.6 to 1.8 times too high for five of nine films with much La or Zr, and only 0.4 to 0.6 of the four highest measured constants, those of Nb₂O₅, SrTa₂O₆, LaLuO₃ and a bismuth borate.", "electronic_dielectric_constant": 2.26, "static_dielectric_constant": 3.84, "mean_born_charges_e": {"B": 2.13, "N": -1.74, "O": -1.57, "Si": 3.26}}, "notes_on_the_results": {"caution": ["In this cell, as last relaxed in r²SCAN+rVV10 by our DFT code, boron has only two neighbours within 2 Å at 3 of 20 sites. The learned potential's fast quench often leaves such atoms, which a real glass needn't have. In r²SCAN+rVV10, cells with them typically have a harmonic mode at 1,800 to 2,100 cm⁻¹, which cells without them lack."]}, "run_times": ["r²SCAN+rVV10 relaxation, perturbation theory with a field and Allen–Feldman sums in our DFT code (99 atoms): 391 s on 16 vCPUs (AMD EPYC)."]}